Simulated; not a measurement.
{"formula": "(H3O)LiSO4", "space_group": "Pna2_1", "property": "Bader charges", "method": {"name": "r²SCAN, with Bader's analysis of the density", "program": "our DFT code", "known_error": "In our tests on over 100 crystals, our DFT code's and VASP's mean charges of an element differed by 0.01 e in the median, and by about 0.3 e at most, in perchlorates, where our DFT code's match a calculation with all the electrons."}, "notes": ["Sites are numbered by element in the order of the structure's list, and are given only where an element's atoms differ by 0.05 e or more.", "A Bader charge is not an oxidation state: in a salt it's usually smaller, and in an alloy it also counts how the atoms share the space.", "Our own script averages the atoms' charges, and gives any maximum of the density on a bond between two like atoms of a non-metal or metalloid to those atoms.", "The remaining notes are on the crystal's structure and ground state.", "The gap in r²SCAN is typically 20 to 30% too narrow, by our tests."], "structure": {"cell": {"a": 8.425, "b": 8.345, "c": 5.622}, "sites": [["Li", "4a", 0.1989, 0.0825, 0], ["H", "4a", 0.01, 0.1793, 0.4846], ["H", "4a", 0.0926, 0.6471, 0.923], ["H", "4a", 0.1003, 0.3388, 0.3594], ["S", "4a", 0.1891, 0.9361, 0.5024], ["O", "4a", 0.0133, 0.2995, 0.4678], ["O", "4a", 0.0221, 0.9887, 0.5301], ["O", "4a", 0.1984, 0.7753, 0.4032], ["O", "4a", 0.2319, 0.554, 0.8396], ["O", "4a", 0.2322, 0.4427, 0.2392]], "relaxed_in": "r²SCAN", "starting_structure": "a calculated one from the Materials Cloud three-dimensional crystals database, as copied in the data set Massive Atomic Diversity"}, "values": {"mean_charges_e": {"Li": 0.91, "H": 0.68, "S": 4.1, "O": -1.41}, "charges_of_unlike_sites_e": {"O1": -1.27, "O2": -1.45, "O3": -1.45, "O4": -1.44, "O5": -1.45}, "mean_basin_volumes_Å3": {"Li": 3.2, "H": 1.3, "S": 3.5, "O": 17.2}}, "ground_state": {"method": "r²SCAN", "program": "our DFT code", "energy_above_hull_meV_per_atom": 10, "magnetic_order": "none"}, "notes_on_the_results": {"notes": ["The basins leave out 2% of the cell, where the density is under 0.001 electrons per bohr³."]}, "run_times": {"this_property": ["Our DFT code, r²SCAN single point with Bader charges (40 atoms, 120 k-points): 21 s on 16 vCPUs (AMD EPYC)."]}}